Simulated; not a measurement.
{"formula": "HfNiSi3", "space_group": "Cmmm", "property": "Bader charges", "method": {"name": "r²SCAN, with Bader's analysis of the density", "program": "our DFT code", "known_error": "In our tests on over 100 crystals, our DFT code's and VASP's mean charges of an element differed by 0.01 e in the median, and by about 0.3 e at most, in perchlorates, where our DFT code's match a calculation with all the electrons."}, "notes": ["Sites are numbered by element in the order of the structure's list, and are given only where an element's atoms differ by 0.05 e or more.", "A Bader charge is not an oxidation state: in a salt it's usually smaller, and in an alloy it also counts how the atoms share the space.", "Our own script averages the atoms' charges, and gives any maximum of the density on a bond between two like atoms of a non-metal or metalloid to those atoms.", "Electrons between the atoms, as in an electride, count as an atom's unless the density has a maximum there.", "The values leave out spin–orbit coupling."], "values": {"mean_charges_e": {"Hf": 1.66, "Ni": -1.42, "Si": -0.08}, "charges_of_unlike_sites_e": {"Si1": 0.3, "Si2": 0.15, "Si3": -0.69}, "mean_basin_volumes_Å3": {"Hf": 13.8, "Ni": 14.7, "Si": 15.0}}, "structure": {"cell": {"a": 3.882, "b": 20.124, "c": 3.762}, "sites": [["Hf", "4i", 0, 0.1731, 0], ["Ni", "4j", 0, 0.3863, 0.5], ["Si", "4i", 0, 0.4422, 0], ["Si", "4j", 0, 0.0584, 0.5], ["Si", "4j", 0, 0.2797, 0.5]], "relaxed_in": "r²SCAN", "starting_structure": "a calculated one from the Alexandria database"}, "ground_state": {"method": "r²SCAN", "program": "our DFT code", "energy_above_hull_meV_per_atom": 31, "magnetic_order": "none"}, "notes_on_the_results": {"notes": ["The remaining notes are on the crystal's structure and ground state.", "The crystal's relaxation began in space group P2/m with 10 atoms in the primitive cell, and ended within 0.03 Å of the higher symmetry of space group Cmmm."]}, "run_times": {"this_property": ["Our DFT code, r²SCAN single point with Bader charges (10 atoms, 616 k-points): 28 s on 16 vCPUs (AMD EPYC)."]}}